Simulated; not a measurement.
{"formula": "TiIr", "space_group": "Cmcm", "property": "Bader charges", "method": {"name": "r²SCAN, with Bader's analysis of the density", "program": "our DFT code", "known_error": "In our tests on over 100 crystals, our DFT code's and VASP's mean charges of an element differed by 0.01 e in the median, and by about 0.3 e at most, in perchlorates, where our DFT code's match a calculation with all the electrons."}, "notes": ["Sites are numbered by element in the order of the structure's list, and are given only where an element's atoms differ by 0.05 e or more.", "A Bader charge is not an oxidation state: in a salt it's usually smaller, and in an alloy it also counts how the atoms share the space.", "Our own script averages the atoms' charges, and gives any maximum of the density on a bond between two like atoms of a non-metal or metalloid to those atoms.", "Electrons between the atoms, as in an electride, count as an atom's unless the density has a maximum there.", "The values leave out spin–orbit coupling."], "values": {"mean_charges_e": {"Ti": 1.57, "Ir": -1.57}, "charges_of_unlike_sites_e": {"Ir1": -1.41, "Ir2": -1.74}, "mean_basin_volumes_Å3": {"Ti": 9.0, "Ir": 21.6}}, "structure": {"cell": {"a": 3.008, "b": 18.898, "c": 4.302}, "sites": [["Ti", "4c", 0, 0.0596, 0.25], ["Ti", "4c", 0, 0.8028, 0.25], ["Ir", "4c", 0, 0.4428, 0.25], ["Ir", "4c", 0, 0.6687, 0.25]], "relaxed_in": "r²SCAN", "starting_structure": "a guess, made by putting other elements into another crystal's structure, and relaxing or resizing it with learned potentials"}, "ground_state": {"method": "r²SCAN", "program": "our DFT code", "energy_above_hull_meV_per_atom": 9, "magnetic_order": "none"}, "notes_on_the_results": {"notes": ["The remaining notes are on the crystal's structure and ground state.", "The crystal lies 9 meV per atom above another structure of this formula, one from OQMD in space group Cmmm."]}, "run_times": {"this_property": ["Our DFT code, r²SCAN single point with Bader charges (8 atoms, 720 k-points): 45 s on 4 vCPUs (Intel Xeon)."]}}